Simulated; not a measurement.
{"formula": "YSc3O", "space_group": "P2_1/c", "property": "Bader charges", "method": {"name": "r²SCAN, with Bader's analysis of the density", "program": "our DFT code", "known_error": "In our tests on over 100 crystals, our DFT code's and VASP's mean charges of an element differed by 0.01 e in the median, and by about 0.3 e at most, in perchlorates, where our DFT code's match a calculation with all the electrons."}, "notes": ["Sites are numbered by element in the order of the structure's list, and are given only where an element's atoms differ by 0.05 e or more.", "A Bader charge is not an oxidation state: in a salt it's usually smaller, and in an alloy it also counts how the atoms share the space.", "Our own script averages the atoms' charges, and gives any maximum of the density on a bond between two like atoms of a non-metal or metalloid to those atoms.", "Electrons between the atoms, as in an electride, count as an atom's unless the density has a maximum there."], "caution": "The crystal's structure or ground state is in some doubt; see the notes after the results.", "structure": {"cell": {"a": 8.691, "b": 5.747, "c": 8.462, "beta": 101.63}, "sites": [["Y", "4e", 0.0639, 0.1052, 0.1906], ["Sc", "4e", 0.2096, 0.5913, 0.0672], ["Sc", "4e", 0.3348, 0.0726, 0.9446], ["Sc", "4e", 0.4458, 0.5846, 0.8158], ["O", "4e", 0.4395, 0.7435, 0.0596]], "relaxed_in": "r²SCAN", "starting_structure": "a calculated one from the Alexandria database"}, "values": {"mean_charges_e": {"Y": 0.13, "Sc": 0.48, "O": -1.58}, "charges_of_unlike_sites_e": {"Sc1": 0.12, "Sc2": 0.47, "Sc3": 0.86}, "mean_basin_volumes_Å3": {"Y": 29.0, "Sc": 20.6, "O": 12.8}}, "ground_state": {"method": "r²SCAN", "program": "our DFT code", "energy_above_hull_meV_per_atom": 79, "magnetic_order": "antiferromagnetic"}, "notes_on_the_results": {"notes": ["The remaining notes are on the crystal's structure and ground state.", "DFT often gives a metal weak moments that the real one lacks, so this one's may not be real."]}, "run_times": {"this_property": ["Our DFT code, r²SCAN single point with Bader charges (40 atoms, 112 k-points, spin-polarised): 5.7 min on 16 vCPUs (AMD EPYC)."]}}